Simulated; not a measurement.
{"material": "amorphous Hf₁O₁.₂₂N₀.₅₂ on SiGe", "family": "amorphous insulators on silicon, germanium and other cubic channels", "design": {"channel": "SiGe", "host": "Hf", "guest": null, "share": 0.2, "nitrogen": 0.3}, "what": "one periodic stack of amorphous Hf₁O₁.₂₂N₀.₅₂ and SiGe(001), with two interfaces", "formula": "Hf45Ge44N28O64Si44", "method": "A stack is periodic, with two abrupt interfaces on SiGe(001), and has no native oxide, interlayer, hydrogen or fixed charge. The insulator has just enough extra anions to take the electrons of the faces' cut bonds. The channel is an unstrained, ordered cell of eight atoms, and not a random alloy. The insulator was melted and quenched between the faces by the learned potential PET-MAD, with every mass set to 25 u, under restraints that keep the channel whole, its back bonds free of anions, the anions apart and the film unpolarised. Then r²SCAN relaxed it for up to about eight steps at one k-point, with the channel's inner planes held, and lined up the two sides by the potentials at their atoms. The insulator's edges are medians over 6 cells of the glass alone, which PET-MAD quenched and r²SCAN relaxed. They are from PBE0 with 1/ε∞ of exact exchange, in one snapshot of PET-MAD's zero-point and 300 K vibrations. The channel's edges are HSE06's at r²SCAN's lattice, with the valence edge raised as spin–orbit coupling raises r²SCAN's. The code is our DFT code, but for the channel's lattice and spin–orbit shift and the glass's ε∞, which are VASP's.", "check_against_measurements": {"summary": "This method failed its check, against internal photoemission from one group on 12 channels and photoemission from seven groups on silicon. Between channels, a change in the insulator's conduction edge over the channel's valence edge was 0.68 eV off (root mean square), where 0.5 was allowed and predicting no change gives 0.70. A change of insulator was 0.69 eV off for electrons, against 0.64, and 0.87 for holes, against 0.92. Without silica, both were about twice as far off as predicting no change. Against internal photoemission, the conduction edges of insulators other than silica lay 0.5 eV too low on silicon, on average, and 0.5 eV too high on germanium. Barriers for holes were 0.7 eV too high on average, and Al₂O₃'s and HfO₂'s on silicon 0.9 to 2.3 eV too high. Nine of the alloy channels weren't compared, SiGe among them. The channel's gap, which the barrier for electrons subtracts, is unchecked, as are the density, the permittivity and the bonds.", "properties": {}}, "caveats": ["The potential feels no long-range field, and it sets where the ions near the interface end up, and so the interface's dipole. Melting eight pairs again in r²SCAN moved their mean barriers by up to 0.7 eV, and the standard errors leave that out.", "A stack has a gap if r²SCAN gives it over 0.3 eV at its one k-point. The others are averaged in, and the mean is unsound if they are the majority.", "By our own rule, a cell is partly crystallised if its cations' strongest Bragg peak is over half a perfect crystal's. Glassy ones have 0.15 to 0.4 of it, and some lie between.", "The hybrid's gaps of these glasses can miss those of real films by about 2 eV either way. Silica's is 9.9 eV against a measured 8.9 (Afanas'ev and Stesmans, 2000)."], "this_stack": {"electron_barrier_ev": 1.635, "hole_barrier_ev": 1.794, "r2scan_gap_at_one_k_point_ev": 0.499}, "mean_of_all_stacks": {"electron_barrier_ev": 1.677, "hole_barrier_ev": 1.75, "percent_with_a_gap": 50.0}, "partly_crystallised": false, "strongest_bragg_peak_of_the_cations": 0.245, "mean_atom_of_the_channel_faces": {"bonds_to_insulator_anions": 1.938, "bonds_to_insulator_cations": 0.125, "bonds_along_the_face": 0.0, "share_with_under_four_bonds": 0.125}, "largest_force_left_ev_angstrom": 0.425, "quench_ps": 13.8, "structure_from_learned_potential": {"lattice_angstrom": [[11.106, 0.0, 0.0], [0.0, 11.106, 0.0], [0.0, 0.0, 30.205]], "sites_fractional": [["Si", 0.9792, 0.9659, 0.4618], ["Ge", 0.2792, 0.2657, 0.4728], ["Si", 0.9929, 0.5277, 0.4608], ["Ge", 0.2128, 0.729, 0.4538], ["Si", 0.5258, 0.0017, 0.4542], ["Ge", 0.702, 0.2379, 0.4626], ["Si", 0.4571, 0.4958, 0.4626], ["Ge", 0.7517, 0.7636, 0.45], ["Si", 0.1155, 0.3719, 0.4233], ["Ge", 0.3766, 0.1249, 0.4183], ["Si", 0.1108, 0.8776, 0.4106], ["Ge", 0.3627, 0.6207, 0.4099], ["Si", 0.6016, 0.3855, 0.4156], ["Ge", 0.8776, 0.1292, 0.4215], ["Si", 0.6253, 0.8808, 0.4034], ["Ge", 0.8724, 0.6258, 0.4079], ["Si", 0.0029, 0.2495, 0.3724], ["Ge", 0.2475, 0.0029, 0.3696], ["Si", 0.001, 0.7487, 0.3648], ["Ge", 0.2347, 0.4899, 0.3685], ["Si", 0.4975, 0.2482, 0.369], ["Ge", 0.7572, 0.0114, 0.3667], ["Si", 0.4979, 0.7455, 0.3667], ["Ge", 0.7401, 0.4949, 0.368], ["Si", 0.1223, 0.125, 0.3217], ["Ge", 0.3778, 0.375, 0.3217], ["Si", 0.1223, 0.625, 0.3217], ["Ge", 0.3778, 0.875, 0.3217], ["Si", 0.6223, 0.125, 0.3217], ["Ge", 0.8778, 0.375, 0.3217], ["Si", 0.6223, 0.625, 0.3217], ["Ge", 0.8778, 0.875, 0.3217], ["Si", 0.0027, 0.0, 0.2758], ["Ge", 0.2472, 0.25, 0.2758], ["Si", 0.0027, 0.5, 0.2758], ["Ge", 0.2472, 0.75, 0.2758], ["Si", 0.5027, 0.0, 0.2758], ["Ge", 0.7472, 0.25, 0.2758], ["Si", 0.5027, 0.5, 0.2758], ["Ge", 0.7472, 0.75, 0.2758], ["Si", 0.1223, 0.375, 0.2298], ["Ge", 0.3778, 0.125, 0.2298], ["Si", 0.1223, 0.875, 0.2298], ["Ge", 0.3778, 0.625, 0.2298], ["Si", 0.6223, 0.375, 0.2298], ["Ge", 0.8778, 0.125, 0.2298], ["Si", 0.6223, 0.875, 0.2298], ["Ge", 0.8778, 0.625, 0.2298], ["Si", 0.0027, 0.25, 0.1838], ["Ge", 0.2472, 0.0, 0.1838], ["Si", 0.0027, 0.75, 0.1838], ["Ge", 0.2472, 0.5, 0.1838], ["Si", 0.5027, 0.25, 0.1838], ["Ge", 0.7472, 0.0, 0.1838], ["Si", 0.5027, 0.75, 0.1838], ["Ge", 0.7472, 0.5, 0.1838], ["Si", 0.1223, 0.125, 0.1379], ["Ge", 0.3778, 0.375, 0.1379], ["Si", 0.1223, 0.625, 0.1379], ["Ge", 0.3778, 0.875, 0.1379], ["Si", 0.6223, 0.125, 0.1379], ["Ge", 0.8778, 0.375, 0.1379], ["Si", 0.6223, 0.625, 0.1379], ["Ge", 0.8778, 0.875, 0.1379], ["Si", 0.0048, 0.0016, 0.0891], ["Ge", 0.2568, 0.2401, 0.0918], ["Si", 0.0038, 0.5003, 0.0908], ["Ge", 0.2458, 0.7515, 0.089], ["Si", 0.5019, 0.0007, 0.0884], ["Ge", 0.7432, 0.2522, 0.0899], ["Si", 0.5001, 0.5003, 0.0924], ["Ge", 0.7461, 0.7515, 0.0924], ["Si", 0.1211, 0.3586, 0.0493], ["Ge", 0.3999, 0.144, 0.0388], ["Si", 0.1284, 0.8794, 0.0398], ["Ge", 0.3775, 0.6204, 0.0448], ["Si", 0.6046, 0.3712, 0.044], ["Ge", 0.8837, 0.1381, 0.0435], ["Si", 0.6174, 0.8633, 0.0428], ["Ge", 0.8882, 0.6428, 0.0465], ["Si", 0.0394, 0.2246, 0.9944], ["Ge", 0.2626, 0.0161, 0.9962], ["Si", 0.9728, 0.7944, 0.9941], ["Ge", 0.2559, 0.4701, 0.0053], ["Si", 0.4836, 0.3196, 0.9772], ["Ge", 0.7527, 0.9998, 0.004], ["Si", 0.5285, 0.7, 0.9965], ["Ge", 0.7397, 0.5126, 0.0121], ["O", 0.6016, 0.4172, 0.7665], ["Hf", 0.7299, 0.5426, 0.7622], ["N", 0.5229, 0.2551, 0.5913], ["O", 0.7369, 0.7548, 0.5463], ["O", 0.9645, 0.3469, 0.6674], ["O", 0.216, 0.3372, 0.6412], ["Hf", 0.7515, 0.7722, 0.6852], ["Hf", 0.5693, 0.7605, 0.5181], ["O", 0.9128, 0.722, 0.6591], ["O", 0.629, 0.6003, 0.9783], ["O", 0.8124, 0.0287, 0.5652], ["O", 0.564, 0.0008, 0.5687], ["N", 0.4489, 0.2896, 0.71], ["O", 0.2637, 0.76, 0.5074], ["Hf", 0.8504, 0.2273, 0.8198], ["O", 0.0189, 0.7268, 0.8254], ["Hf", 0.4615, 0.9269, 0.6114], ["Hf", 0.9667, 0.5401, 0.9363], ["N", 0.3489, 0.3831, 0.9666], ["O", 0.4939, 0.0645, 0.763], ["O", 0.632, 0.6432, 0.7224], ["Hf", 0.4753, 0.483, 0.7166], ["Hf", 0.1514, 0.0604, 0.5596], ["O", 0.8171, 0.4511, 0.964], ["N", 0.3601, 0.9832, 0.9483], ["O", 0.2073, 0.7519, 0.9208], ["N", 0.8885, 0.2178, 0.753], ["O", 0.6962, 0.811, 0.9199], ["O", 0.7929, 0.9501, 0.6618], ["O", 0.5758, 0.8085, 0.6552], ["O", 0.1971, 0.7, 0.7497], ["N", 0.6776, 0.0412, 0.9485], ["O", 0.7638, 0.321, 0.8741], ["N", 0.5758, 0.3077, 0.9323], ["Hf", 0.0463, 0.1576, 0.8959], ["O", 0.883, 0.7677, 0.7396], ["Hf", 0.219, 0.5218, 0.768], ["O", 0.5087, 0.0489, 0.6618], ["O", 0.7151, 0.8762, 0.8318], ["N", 0.2254, 0.2408, 0.89], ["Hf", 0.8897, 0.0749, 0.6263], ["O", 0.6675, 0.1794, 0.7158], ["Hf", 0.0546, 0.3588, 0.609], ["O", 0.1053, 0.6161, 0.472], ["Hf", 0.222, 0.2439, 0.8184], ["N", 0.1454, 0.2876, 0.7542], ["O", 0.6109, 0.4201, 0.6647], ["O", 0.4652, 0.8533, 0.7805], ["Hf", 0.5111, 0.9316, 0.7166], ["O", 0.0381, 0.1787, 0.5922], ["O", 0.8536, 0.1124, 0.8905], ["N", 0.4698, 0.7515, 0.5761], ["O", 0.2636, 0.8, 0.8393], ["N", 0.8392, 0.5044, 0.7115], ["Hf", 0.2671, 0.2815, 0.7016], ["O", 0.1431, 0.0009, 0.8924], ["O", 0.6796, 0.2907, 0.5195], ["Hf", 0.7986, 0.057, 0.7228], ["Hf", 0.0562, 0.7444, 0.6201], ["Hf", 0.5325, 0.925, 0.93], ["O", 0.2284, 0.181, 0.5197], ["O", 0.1471, 0.5108, 0.9618], ["Hf", 0.6629, 0.1511, 0.5662], ["N", 0.0558, 0.4871, 0.8813], ["N", 0.8855, 0.9139, 0.9784], ["Hf", 0.2161, 0.9584, 0.6682], ["Hf", 0.3274, 0.6489, 0.5518], ["N", 0.5111, 0.0558, 0.8803], ["Hf", 0.6866, 0.7015, 0.8653], ["Hf", 0.2585, 0.5261, 0.6415], ["Hf", 0.8204, 0.5845, 0.5562], ["O", 0.9026, 0.9988, 0.7755], ["N", 0.2795, 0.98, 0.6034], ["Hf", 0.5161, 0.3957, 0.5509], ["O", 0.8961, 0.4599, 0.596], ["Hf", 0.8229, 0.9371, 0.9164], ["O", 0.855, 0.4145, 0.8008], ["Hf", 0.2806, 0.8483, 0.7705], ["Hf", 0.5597, 0.9719, 0.8208], ["Hf", 0.7904, 0.4403, 0.6525], ["Hf", 0.9498, 0.5544, 0.8337], ["Hf", 0.8776, 0.8391, 0.8031], ["O", 0.616, 0.1012, 0.4779], ["N", 0.7512, 0.2034, 0.6261], ["O", 0.3006, 0.0796, 0.8245], ["N", 0.4881, 0.6002, 0.5023], ["Hf", 0.5535, 0.6318, 0.6215], ["N", 0.8288, 0.5886, 0.89], ["O", 0.4649, 0.7491, 0.9512], ["N", 0.5963, 0.5442, 0.861], ["N", 0.8641, 0.8686, 0.4744], ["Hf", 0.5601, 0.2301, 0.771], ["O", 0.9574, 0.7104, 0.5642], ["Hf", 0.9643, 0.3788, 0.7368], ["O", 0.4855, 0.8973, 0.4883], ["O", 0.989, 0.7188, 0.9478], ["Hf", 0.5725, 0.2307, 0.6587], ["N", 0.0433, 0.9802, 0.5125], ["O", 0.6893, 0.9059, 0.7348], ["O", 0.0938, 0.5856, 0.6619], ["O", 0.1589, 0.4828, 0.5816], ["O", 0.5101, 0.8184, 0.8697], ["O", 0.4099, 0.5085, 0.5891], ["O", 0.2337, 0.6953, 0.6062], ["O", 0.6478, 0.5174, 0.5691], ["Hf", 0.0543, 0.1103, 0.7499], ["O", 0.0142, 0.9269, 0.5996], ["O", 0.2454, 0.4265, 0.8251], ["Hf", 0.66, 0.1704, 0.8962], ["O", 0.8985, 0.5142, 0.5023], ["Hf", 0.362, 0.7181, 0.8932], ["N", 0.0368, 0.1886, 0.8298], ["N", 0.3428, 0.8806, 0.7032], ["O", 0.1324, 0.1172, 0.9768], ["O", 0.1026, 0.8254, 0.6788], ["O", 0.4274, 0.596, 0.6657], ["N", 0.354, 0.5431, 0.8848], ["Hf", 0.2246, 0.429, 0.9058], ["Hf", 0.4458, 0.4678, 0.8325], ["Hf", 0.8977, 0.8805, 0.5428], ["O", 0.7307, 0.6208, 0.6361], ["O", 0.0029, 0.2821, 0.9463], ["O", 0.1431, 0.9581, 0.7662], ["N", 0.0362, 0.5367, 0.7658], ["N", 0.6752, 0.1447, 0.8182], ["O", 0.7878, 0.6653, 0.8081], ["N", 0.3961, 0.3752, 0.4924], ["N", 0.2821, 0.4693, 0.7089], ["Hf", 0.1105, 0.8253, 0.8751], ["O", 0.9355, 0.891, 0.868], ["O", 0.4089, 0.5583, 0.7772], ["Hf", 0.027, 0.6766, 0.7167], ["Hf", 0.3191, 0.0802, 0.8899], ["Hf", 0.6958, 0.4518, 0.9081], ["O", 0.9632, 0.0774, 0.6898], ["O", 0.4308, 0.2919, 0.8145], ["O", 0.1915, 0.1148, 0.6976]]}, "structure_after_r2scan": {"lattice_angstrom": [[11.106, 0.0, 0.0], [0.0, 11.106, 0.0], [0.0, 0.0, 30.205]], "sites_fractional": [["Si", 0.9912, 0.9744, 0.462], ["Ge", 0.2832, 0.2711, 0.4726], ["Si", 0.9988, 0.5256, 0.4612], ["Ge", 0.2173, 0.7283, 0.4564], ["Si", 0.5218, 0.0047, 0.4562], ["Ge", 0.7044, 0.2343, 0.4626], ["Si", 0.4634, 0.4974, 0.4641], ["Ge", 0.7717, 0.7781, 0.4505], ["Si", 0.1181, 0.3713, 0.424], ["Ge", 0.3778, 0.1291, 0.4186], ["Si", 0.1178, 0.8777, 0.4119], ["Ge", 0.3638, 0.6193, 0.4115], ["Si", 0.6046, 0.3837, 0.4167], ["Ge", 0.8802, 0.1312, 0.4221], ["Si", 0.6197, 0.8772, 0.4074], ["Ge", 0.8748, 0.6237, 0.4092], ["Si", 0.0032, 0.251, 0.3719], ["Ge", 0.2501, 0.0033, 0.3694], ["Si", 0.003, 0.7508, 0.3655], ["Ge", 0.2354, 0.4906, 0.3686], ["Si", 0.4992, 0.2495, 0.3688], ["Ge", 0.756, 0.0075, 0.3686], ["Si", 0.4969, 0.7434, 0.3672], ["Ge", 0.7405, 0.4945, 0.368], ["Si", 0.1223, 0.125, 0.3217], ["Ge", 0.3778, 0.375, 0.3217], ["Si", 0.1223, 0.625, 0.3217], ["Ge", 0.3778, 0.875, 0.3217], ["Si", 0.6223, 0.125, 0.3217], ["Ge", 0.8778, 0.375, 0.3217], ["Si", 0.6223, 0.625, 0.3217], ["Ge", 0.8778, 0.875, 0.3217], ["Si", 0.0027, 0.0, 0.2758], ["Ge", 0.2472, 0.25, 0.2758], ["Si", 0.0027, 0.5, 0.2758], ["Ge", 0.2472, 0.75, 0.2758], ["Si", 0.5027, 0.0, 0.2758], ["Ge", 0.7472, 0.25, 0.2758], ["Si", 0.5027, 0.5, 0.2758], ["Ge", 0.7472, 0.75, 0.2758], ["Si", 0.1223, 0.375, 0.2298], ["Ge", 0.3778, 0.125, 0.2298], ["Si", 0.1223, 0.875, 0.2298], ["Ge", 0.3778, 0.625, 0.2298], ["Si", 0.6223, 0.375, 0.2298], ["Ge", 0.8778, 0.125, 0.2298], ["Si", 0.6223, 0.875, 0.2298], ["Ge", 0.8778, 0.625, 0.2298], ["Si", 0.0027, 0.25, 0.1838], ["Ge", 0.2472, 0.0, 0.1838], ["Si", 0.0027, 0.75, 0.1838], ["Ge", 0.2472, 0.5, 0.1838], ["Si", 0.5027, 0.25, 0.1838], ["Ge", 0.7472, 0.0, 0.1838], ["Si", 0.5027, 0.75, 0.1838], ["Ge", 0.7472, 0.5, 0.1838], ["Si", 0.1223, 0.125, 0.1379], ["Ge", 0.3778, 0.375, 0.1379], ["Si", 0.1223, 0.625, 0.1379], ["Ge", 0.3778, 0.875, 0.1379], ["Si", 0.6223, 0.125, 0.1379], ["Ge", 0.8778, 0.375, 0.1379], ["Si", 0.6223, 0.625, 0.1379], ["Ge", 0.8778, 0.875, 0.1379], ["Si", 0.0055, 0.0022, 0.0895], ["Ge", 0.258, 0.2403, 0.0925], ["Si", 0.004, 0.5, 0.0923], ["Ge", 0.2465, 0.7522, 0.0902], ["Si", 0.5001, 0.0026, 0.0888], ["Ge", 0.7453, 0.2511, 0.0906], ["Si", 0.5, 0.5005, 0.0932], ["Ge", 0.7434, 0.7531, 0.0941], ["Si", 0.1257, 0.3636, 0.0506], ["Ge", 0.4002, 0.1458, 0.0384], ["Si", 0.1303, 0.8797, 0.041], ["Ge", 0.3773, 0.6221, 0.046], ["Si", 0.6113, 0.3742, 0.0458], ["Ge", 0.8858, 0.139, 0.0435], ["Si", 0.6173, 0.8663, 0.0441], ["Ge", 0.8884, 0.6441, 0.0506], ["Si", 0.0429, 0.2318, 0.9969], ["Ge", 0.2632, 0.0164, 0.9969], ["Si", 0.9762, 0.7858, 0.999], ["Ge", 0.2648, 0.4686, 0.0059], ["Si", 0.4949, 0.3174, 0.9806], ["Ge", 0.7595, 0.9948, 0.0057], ["Si", 0.5275, 0.7047, 0.9988], ["Ge", 0.7432, 0.5181, 0.0151], ["O", 0.6207, 0.4183, 0.766], ["Hf", 0.7495, 0.5427, 0.7595], ["N", 0.534, 0.2461, 0.5917], ["O", 0.7381, 0.7464, 0.5347], ["O", 0.9832, 0.3402, 0.665], ["O", 0.2309, 0.3405, 0.6408], ["Hf", 0.7637, 0.7707, 0.6833], ["Hf", 0.5586, 0.7667, 0.5216], ["O", 0.926, 0.717, 0.6594], ["O", 0.6307, 0.6068, 0.9836], ["O", 0.8249, 0.0261, 0.5667], ["O", 0.5794, 0.9845, 0.5684], ["N", 0.4642, 0.2871, 0.7117], ["O", 0.2668, 0.7491, 0.5113], ["Hf", 0.8625, 0.2298, 0.8202], ["O", 0.0271, 0.7263, 0.8219], ["Hf", 0.4731, 0.9202, 0.6127], ["Hf", 0.9765, 0.527, 0.9377], ["N", 0.3628, 0.3848, 0.9684], ["O", 0.5087, 0.064, 0.7641], ["O", 0.6472, 0.6382, 0.7199], ["Hf", 0.4921, 0.4812, 0.7174], ["Hf", 0.167, 0.062, 0.5597], ["O", 0.8194, 0.4541, 0.9674], ["N", 0.3656, 0.9853, 0.9501], ["O", 0.1981, 0.7592, 0.9142], ["N", 0.9058, 0.2091, 0.7541], ["O", 0.7045, 0.8089, 0.9209], ["O", 0.8114, 0.9489, 0.6613], ["O", 0.5899, 0.8057, 0.6554], ["O", 0.2083, 0.6925, 0.7485], ["N", 0.6879, 0.0351, 0.9502], ["O", 0.7737, 0.317, 0.876], ["N", 0.5904, 0.3014, 0.9366], ["Hf", 0.0555, 0.1638, 0.8999], ["O", 0.8843, 0.7452, 0.7398], ["Hf", 0.2329, 0.5171, 0.7684], ["O", 0.5263, 0.0471, 0.6619], ["O", 0.7194, 0.8694, 0.8309], ["N", 0.2349, 0.2447, 0.8926], ["Hf", 0.9062, 0.0794, 0.6258], ["O", 0.6832, 0.1772, 0.7167], ["Hf", 0.0725, 0.3624, 0.6074], ["O", 0.1084, 0.6152, 0.4741], ["Hf", 0.2236, 0.2449, 0.8202], ["N", 0.1596, 0.2792, 0.7541], ["O", 0.6234, 0.4195, 0.6638], ["O", 0.4775, 0.8517, 0.7788], ["Hf", 0.5264, 0.9316, 0.7167], ["O", 0.0539, 0.1815, 0.5923], ["O", 0.8703, 0.1088, 0.8974], ["N", 0.4738, 0.7434, 0.5792], ["O", 0.2804, 0.8013, 0.8357], ["N", 0.8551, 0.4938, 0.7087], ["Hf", 0.2829, 0.2771, 0.7011], ["O", 0.1523, 0.0087, 0.8927], ["O", 0.686, 0.284, 0.5201], ["Hf", 0.8138, 0.0542, 0.7216], ["Hf", 0.0676, 0.74, 0.6204], ["Hf", 0.5402, 0.9227, 0.9314], ["O", 0.2384, 0.1839, 0.5198], ["O", 0.1597, 0.5113, 0.962], ["Hf", 0.6712, 0.1429, 0.5661], ["N", 0.0675, 0.4828, 0.8811], ["N", 0.8911, 0.9049, 0.9821], ["Hf", 0.2256, 0.9533, 0.6662], ["Hf", 0.3204, 0.6246, 0.553], ["N", 0.5232, 0.0546, 0.8826], ["Hf", 0.6988, 0.6957, 0.8674], ["Hf", 0.2762, 0.5263, 0.6446], ["Hf", 0.8252, 0.583, 0.556], ["O", 0.9233, 0.9828, 0.7706], ["N", 0.2943, 0.9815, 0.6034], ["Hf", 0.5259, 0.3883, 0.5516], ["O", 0.9143, 0.46, 0.5944], ["Hf", 0.836, 0.9311, 0.9192], ["O", 0.8679, 0.412, 0.8], ["Hf", 0.2961, 0.8402, 0.7668], ["Hf", 0.569, 0.9699, 0.822], ["Hf", 0.8045, 0.4329, 0.6496], ["Hf", 0.9617, 0.5522, 0.8338], ["Hf", 0.8797, 0.8327, 0.8015], ["O", 0.6205, 0.0966, 0.4795], ["N", 0.7646, 0.2041, 0.6264], ["O", 0.3124, 0.0896, 0.8263], ["N", 0.4956, 0.5999, 0.5041], ["Hf", 0.5642, 0.6237, 0.6218], ["N", 0.841, 0.5822, 0.8914], ["O", 0.4643, 0.7506, 0.9531], ["N", 0.6048, 0.5427, 0.8664], ["N", 0.8749, 0.8791, 0.4758], ["Hf", 0.5754, 0.2293, 0.7727], ["O", 0.9573, 0.7126, 0.5665], ["Hf", 0.9794, 0.3708, 0.7352], ["O", 0.4747, 0.9026, 0.4899], ["O", 0.9929, 0.6995, 0.9565], ["Hf", 0.5868, 0.2276, 0.6596], ["N", 0.0551, 0.9835, 0.5132], ["O", 0.7053, 0.9031, 0.734], ["O", 0.1056, 0.5777, 0.6611], ["O", 0.185, 0.4898, 0.5779], ["O", 0.5146, 0.8193, 0.8711], ["O", 0.4255, 0.5015, 0.5922], ["O", 0.247, 0.6949, 0.6085], ["O", 0.6604, 0.505, 0.5695], ["Hf", 0.0716, 0.101, 0.7481], ["O", 0.0336, 0.9258, 0.5998], ["O", 0.2641, 0.4235, 0.8257], ["Hf", 0.6728, 0.1657, 0.8985], ["O", 0.9045, 0.5107, 0.5026], ["Hf", 0.3636, 0.7246, 0.8932], ["N", 0.0446, 0.193, 0.8337], ["N", 0.3574, 0.8804, 0.7004], ["O", 0.1307, 0.1213, 0.9781], ["O", 0.1148, 0.8186, 0.6799], ["O", 0.4403, 0.5973, 0.668], ["N", 0.3629, 0.5511, 0.8845], ["Hf", 0.2371, 0.4335, 0.9058], ["Hf", 0.4603, 0.4707, 0.8333], ["Hf", 0.915, 0.8838, 0.5436], ["O", 0.7456, 0.6195, 0.632], ["O", 0.0086, 0.297, 0.9497], ["O", 0.163, 0.9554, 0.7703], ["N", 0.0496, 0.5281, 0.7655], ["N", 0.6912, 0.1381, 0.8198], ["O", 0.7957, 0.6579, 0.8099], ["N", 0.398, 0.3803, 0.4946], ["N", 0.2978, 0.4636, 0.7101], ["Hf", 0.1229, 0.8403, 0.8663], ["O", 0.9382, 0.8834, 0.8676], ["O", 0.4234, 0.558, 0.7772], ["Hf", 0.0365, 0.6678, 0.7164], ["Hf", 0.3308, 0.0866, 0.8914], ["Hf", 0.7054, 0.4459, 0.9106], ["O", 0.9807, 0.077, 0.6883], ["O", 0.4602, 0.2947, 0.8192], ["O", 0.2092, 0.1082, 0.6975]]}, "definitions": "The barrier for holes is the channel's valence edge less the insulator's, and that for electrons is the insulator's conduction edge less the channel's. By our own rule, the glass's valence edge passes over one filled level for every 20 anions, which in oxides usually puts it 0.2 to 0.7 eV under the highest, and with nitrogen can put it further. Its conduction edge passes over up to as many empty levels that are spread over fewer than ten atoms.", "run_times": ["r²SCAN and HSE06 on the channel's crystal in our DFT code (8 atoms): 40 s on 16 vCPUs (AMD EPYC).", "melt, quench and vibrations of the glass with PET-MAD, 6 runs (104 atoms): 945 to 2,884 s each on 4 vCPUs (AMD EPYC, Intel Xeon).", "r²SCAN relaxation of the glass in our DFT code, 6 runs (104 atoms): 218 to 362 s each on 16 vCPUs (AMD EPYC, Intel Xeon).", "levels of the glass in our DFT code, once with HSE06 and twice with dielectric-dependent PBE0, 6 runs (104 atoms): 527 to 971 s each on 16 vCPUs (AMD EPYC, Intel Xeon).", "melt and quench of the insulator on the channel with PET-MAD, 10 runs (225 atoms): 524 to 1,427 s each on 16 vCPUs (AMD EPYC, Intel Xeon).", "r²SCAN relaxation of the stack in our DFT code, 10 runs (225 atoms): 191 to 977 s each on 16 vCPUs (AMD EPYC, Intel Xeon)."]}